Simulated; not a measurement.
{"material": "amorphous Ta₀.₆Nb₀.₄O₂.₅ on 4H-SiC", "family": "amorphous insulators on GaN and silicon carbide", "design": {"channel": "4H-SiC", "host": "Ta", "guest": "Nb", "share": 0.4, "nitrogen": 0}, "what": "one periodic stack of amorphous Ta₀.₆Nb₀.₄O₂.₅ and 4H-SiC(0001), with two interfaces", "formula": "Nb10Ta16C120H24O77Si120", "method": "Quenched from the melt with the learned potential PET-MAD, and partly relaxed in r²SCAN with the channel's inner planes held. The barriers use this stack's line-up, HSE06 edges for the channel, and dielectric-dependent PBE0 edges for the vibrating glass. The channel is two mirrored halves, whose backs are capped with hydrogen and face each other across a gap.", "check_against_measurements": {"summary": "Barriers for holes were compared with 18 photoemission values from three groups, mostly of simple oxides on GaN. A change of insulator within one group's values was 0.63 eV off, against 1.03 eV for predicting no change, but among the metal oxides alone it was hardly better than predicting no change. Barriers for electrons failed the same check (1.6 eV off, no better than no change), and oxynitrides, the interface's own dipole and the other properties are unchecked.", "properties": {"barrier for holes": {"bar": "missed, with an error in a change of 0.63 eV, where 0.5 was allowed and predicting no change gives 1.03", "least_change_taken_as_resolved": "0.65 eV"}}, "failed": {"barrier for electrons": "an error in a change of 1.63 eV, against a bar of 0.50 and 1.60 for predicting no change"}}, "known_limit": "Against 12 measured cases on GaN and SiC, ten of this method's conduction edges were within about 0.8 eV, as often high as low. MgO's was about 3 eV too low, and that of an oxide of Al and Ti 1.5 eV too high. So a change in the barrier for electrons between insulators was no better than predicting none.", "caveats": ["By our own rule, a cell is partly crystallised if its cations' strongest Bragg peak is over half a perfect crystal's. Glassy ones have 0.15 to 0.4 of it, and some lie between.", "The hybrid's gaps of these glasses can miss those of real films by about 2 eV either way. Silica's is 9.9 eV against a measured 8.9 (Afanas'ev and Stesmans, 2000), and MgO's barriers on GaN are 2.3 eV for holes and 0.1 for electrons, against a measured 1.2 and 2.8 (Supardan and colleagues, 2019)."], "quench_ps": 13.8, "partly_crystallised": false, "strongest_bragg_peak_of_the_cations": 0.339, "barriers_ev": {"electrons": -0.042, "holes": 2.326}, "r2scan_gap_at_one_k_point_ev": 2.348, "largest_force_left_ev_angstrom": 0.104, "structure_from_learned_potential": {"lattice_angstrom": [[9.228, 5.328, 0.0], [-9.228, 5.328, 0.0], [0.0, 0.0, 45.989]], "sites_fractional": [["Si", 0.0012, 0.5031, 0.5947], ["Si", 0.171, 0.8397, 0.5975], ["Si", 0.0021, 0.0003, 0.5965], ["Si", 0.1644, 0.333, 0.5952], ["Si", 0.3381, 0.6668, 0.5961], ["Si", 0.3345, 0.1685, 0.5955], ["Si", 0.499, 0.5031, 0.597], ["Si", 0.6756, 0.8377, 0.5946], ["Si", 0.5019, 0.9999, 0.5957], ["Si", 0.6721, 0.3396, 0.5974], ["Si", 0.8328, 0.6678, 0.5972], ["Si", 0.836, 0.168, 0.594], ["C", 0.1705, 0.6708, 0.5836], ["C", 0.3365, 0.0027, 0.582], ["C", 0.167, 0.1671, 0.5822], ["C", 0.3328, 0.499, 0.582], ["C", 0.5044, 0.8346, 0.5823], ["C", 0.5029, 0.3367, 0.5837], ["C", 0.6673, 0.6662, 0.5822], ["C", 0.8394, 0.0041, 0.581], ["C", 0.6677, 0.1696, 0.583], ["C", 0.8356, 0.5042, 0.5823], ["C", 0.0007, 0.8331, 0.583], ["C", 0.0008, 0.3369, 0.5809], ["Si", 0.1673, 0.6677, 0.5417], ["Si", 0.3336, 0.0002, 0.5413], ["Si", 0.1663, 0.1664, 0.5412], ["Si", 0.3333, 0.4998, 0.5412], ["Si", 0.5007, 0.8334, 0.5413], ["Si", 0.5007, 0.3341, 0.5419], ["Si", 0.6667, 0.6662, 0.5414], ["Si", 0.8348, 0.0006, 0.5407], ["Si", 0.6664, 0.1674, 0.5415], ["Si", 0.8335, 0.5009, 0.5413], ["Si", 0.9999, 0.833, 0.5418], ["Si", 0.0003, 0.3341, 0.5406], ["C", 0.1667, 0.5, 0.5276], ["C", 0.3333, 0.8333, 0.5276], ["C", 0.1667, 1.0, 0.5276], ["C", 0.3333, 0.3333, 0.5276], ["C", 0.5, 0.6667, 0.5276], ["C", 0.5, 0.1667, 0.5276], ["C", 0.6667, 0.5, 0.5276], ["C", 0.8333, 0.8333, 0.5276], ["C", 0.6667, 1.0, 0.5276], ["C", 0.8333, 0.3333, 0.5276], ["C", 0.0, 0.6667, 0.5276], ["C", 0.0, 0.1667, 0.5276], ["Si", 0.1667, 0.5, 0.4864], ["Si", 0.3333, 0.8333, 0.4864], ["Si", 0.1667, 1.0, 0.4864], ["Si", 0.3333, 0.3333, 0.4864], ["Si", 0.5, 0.6667, 0.4864], ["Si", 0.5, 0.1667, 0.4864], ["Si", 0.6667, 0.5, 0.4864], ["Si", 0.8333, 0.8333, 0.4864], ["Si", 0.6667, 1.0, 0.4864], ["Si", 0.8333, 0.3333, 0.4864], ["Si", 0.0, 0.6667, 0.4864], ["Si", 0.0, 0.1667, 0.4864], ["C", 0.1667, 0.6667, 0.4727], ["C", 0.3333, 0.0, 0.4727], ["C", 0.1667, 0.1667, 0.4727], ["C", 0.3333, 0.5, 0.4727], ["C", 0.5, 0.8333, 0.4727], ["C", 0.5, 0.3333, 0.4727], ["C", 0.6667, 0.6667, 0.4727], ["C", 0.8333, 0.0, 0.4727], ["C", 0.6667, 0.1667, 0.4727], ["C", 0.8333, 0.5, 0.4727], ["C", 0.0, 0.8333, 0.4727], ["C", 0.0, 0.3333, 0.4727], ["Si", 0.1667, 0.6667, 0.4316], ["Si", 0.3333, 0.0, 0.4316], ["Si", 0.1667, 0.1667, 0.4316], ["Si", 0.3333, 0.5, 0.4316], ["Si", 0.5, 0.8333, 0.4316], ["Si", 0.5, 0.3333, 0.4316], ["Si", 0.6667, 0.6667, 0.4316], ["Si", 0.8333, 0.0, 0.4316], ["Si", 0.6667, 0.1667, 0.4316], ["Si", 0.8333, 0.5, 0.4316], ["Si", 0.0, 0.8333, 0.4316], ["Si", 0.0, 0.3333, 0.4316], ["C", 1.0, 0.5, 0.4181], ["C", 0.1667, 0.8333, 0.4181], ["C", 0.0, 0.0, 0.4181], ["C", 0.1667, 0.3333, 0.4181], ["C", 0.3333, 0.6667, 0.4181], ["C", 0.3333, 0.1667, 0.4181], ["C", 0.5, 0.5, 0.4181], ["C", 0.6667, 0.8333, 0.4181], ["C", 0.5, 1.0, 0.4181], ["C", 0.6667, 0.3333, 0.4181], ["C", 0.8333, 0.6667, 0.4181], ["C", 0.8333, 0.1667, 0.4181], ["Si", 1.0, 0.5, 0.3769], ["Si", 0.1667, 0.8333, 0.3769], ["Si", 0.0, 0.0, 0.3769], ["Si", 0.1667, 0.3333, 0.3769], ["Si", 0.3333, 0.6667, 0.3769], ["Si", 0.3333, 0.1667, 0.3769], ["Si", 0.5, 0.5, 0.3769], ["Si", 0.6667, 0.8333, 0.3769], ["Si", 0.5, 1.0, 0.3769], ["Si", 0.6667, 0.3333, 0.3769], ["Si", 0.8333, 0.6667, 0.3769], ["Si", 0.8333, 0.1667, 0.3769], ["C", 0.1667, 0.6667, 0.3632], ["C", 0.3333, 0.0, 0.3632], ["C", 0.1667, 0.1667, 0.3632], ["C", 0.3333, 0.5, 0.3632], ["C", 0.5, 0.8333, 0.3632], ["C", 0.5, 0.3333, 0.3632], ["C", 0.6667, 0.6667, 0.3632], ["C", 0.8333, 0.0, 0.3632], ["C", 0.6667, 0.1667, 0.3632], ["C", 0.8333, 0.5, 0.3632], ["C", 0.0, 0.8333, 0.3632], ["C", 0.0, 0.3333, 0.3632], ["H", 0.1667, 0.6667, 0.3399], ["H", 0.3333, 0.0, 0.3399], ["H", 0.1667, 0.1667, 0.3399], ["H", 0.3333, 0.5, 0.3399], ["H", 0.5, 0.8333, 0.3399], ["H", 0.5, 0.3333, 0.3399], ["H", 0.6667, 0.6667, 0.3399], ["H", 0.8333, 0.0, 0.3399], ["H", 0.6667, 0.1667, 0.3399], ["H", 0.8333, 0.5, 0.3399], ["H", 0.0, 0.8333, 0.3399], ["H", 0.0, 0.3333, 0.3399], ["Si", 0.0012, 0.5047, 0.0007], ["Si", 0.1663, 0.8388, 0.0013], ["Si", 0.9986, 0.0053, 0.9998], ["Si", 0.1659, 0.336, 0.9999], ["Si", 0.3349, 0.6747, 0.9994], ["Si", 0.3335, 0.1726, 0.9994], ["Si", 0.4974, 0.5016, 0.9987], ["Si", 0.6679, 0.8365, 0.9997], ["Si", 0.501, 0.0039, 0.0002], ["Si", 0.6727, 0.3403, 0.9986], ["Si", 0.8325, 0.6716, 0.9996], ["Si", 0.8358, 0.172, 0.9998], ["C", 0.1677, 0.6719, 0.0137], ["C", 0.3342, 0.0052, 0.0135], ["C", 0.1662, 0.1697, 0.0138], ["C", 0.3324, 0.5049, 0.0126], ["C", 0.5019, 0.8376, 0.0135], ["C", 0.5029, 0.3375, 0.0126], ["C", 0.6644, 0.6678, 0.0132], ["C", 0.8328, 0.0039, 0.0138], ["C", 0.6679, 0.1709, 0.0127], ["C", 0.8352, 0.5061, 0.0136], ["C", 0.9996, 0.8382, 0.0133], ["C", 0.0013, 0.3376, 0.014], ["Si", 0.1669, 0.6673, 0.0548], ["Si", 0.3336, 0.0013, 0.0547], ["Si", 0.1664, 0.167, 0.0547], ["Si", 0.3332, 0.501, 0.0542], ["Si", 0.5005, 0.8339, 0.0546], ["Si", 0.5009, 0.3342, 0.0541], ["Si", 0.6659, 0.6663, 0.0544], ["Si", 0.8332, 0.0007, 0.0547], ["Si", 0.6669, 0.1674, 0.0543], ["Si", 0.8332, 0.501, 0.0546], ["Si", 0.9998, 0.8342, 0.0547], ["Si", 0.0003, 0.3338, 0.0548], ["C", 0.1667, 0.5, 0.0683], ["C", 0.3333, 0.8333, 0.0683], ["C", 0.1667, 1.0, 0.0683], ["C", 0.3333, 0.3333, 0.0683], ["C", 0.5, 0.6667, 0.0683], ["C", 0.5, 0.1667, 0.0683], ["C", 0.6667, 0.5, 0.0683], ["C", 0.8333, 0.8333, 0.0683], ["C", 0.6667, 1.0, 0.0683], ["C", 0.8333, 0.3333, 0.0683], ["C", 0.0, 0.6667, 0.0683], ["C", 0.0, 0.1667, 0.0683], ["Si", 0.1667, 0.5, 0.1095], ["Si", 0.3333, 0.8333, 0.1095], ["Si", 0.1667, 1.0, 0.1095], ["Si", 0.3333, 0.3333, 0.1095], ["Si", 0.5, 0.6667, 0.1095], ["Si", 0.5, 0.1667, 0.1095], ["Si", 0.6667, 0.5, 0.1095], ["Si", 0.8333, 0.8333, 0.1095], ["Si", 0.6667, 1.0, 0.1095], ["Si", 0.8333, 0.3333, 0.1095], ["Si", 0.0, 0.6667, 0.1095], ["Si", 0.0, 0.1667, 0.1095], ["C", 0.1667, 0.6667, 0.1232], ["C", 0.3333, 0.0, 0.1232], ["C", 0.1667, 0.1667, 0.1232], ["C", 0.3333, 0.5, 0.1232], ["C", 0.5, 0.8333, 0.1232], ["C", 0.5, 0.3333, 0.1232], ["C", 0.6667, 0.6667, 0.1232], ["C", 0.8333, 0.0, 0.1232], ["C", 0.6667, 0.1667, 0.1232], ["C", 0.8333, 0.5, 0.1232], ["C", 0.0, 0.8333, 0.1232], ["C", 0.0, 0.3333, 0.1232], ["Si", 0.1667, 0.6667, 0.1643], ["Si", 0.3333, 0.0, 0.1643], ["Si", 0.1667, 0.1667, 0.1643], ["Si", 0.3333, 0.5, 0.1643], ["Si", 0.5, 0.8333, 0.1643], ["Si", 0.5, 0.3333, 0.1643], ["Si", 0.6667, 0.6667, 0.1643], ["Si", 0.8333, 0.0, 0.1643], ["Si", 0.6667, 0.1667, 0.1643], ["Si", 0.8333, 0.5, 0.1643], ["Si", 0.0, 0.8333, 0.1643], ["Si", 0.0, 0.3333, 0.1643], ["C", 1.0, 0.5, 0.1778], ["C", 0.1667, 0.8333, 0.1778], ["C", 0.0, 0.0, 0.1778], ["C", 0.1667, 0.3333, 0.1778], ["C", 0.3333, 0.6667, 0.1778], ["C", 0.3333, 0.1667, 0.1778], ["C", 0.5, 0.5, 0.1778], ["C", 0.6667, 0.8333, 0.1778], ["C", 0.5, 1.0, 0.1778], ["C", 0.6667, 0.3333, 0.1778], ["C", 0.8333, 0.6667, 0.1778], ["C", 0.8333, 0.1667, 0.1778], ["Si", 1.0, 0.5, 0.219], ["Si", 0.1667, 0.8333, 0.219], ["Si", 0.0, 0.0, 0.219], ["Si", 0.1667, 0.3333, 0.219], ["Si", 0.3333, 0.6667, 0.219], ["Si", 0.3333, 0.1667, 0.219], ["Si", 0.5, 0.5, 0.219], ["Si", 0.6667, 0.8333, 0.219], ["Si", 0.5, 1.0, 0.219], ["Si", 0.6667, 0.3333, 0.219], ["Si", 0.8333, 0.6667, 0.219], ["Si", 0.8333, 0.1667, 0.219], ["C", 0.1667, 0.6667, 0.2327], ["C", 0.3333, 0.0, 0.2327], ["C", 0.1667, 0.1667, 0.2327], ["C", 0.3333, 0.5, 0.2327], ["C", 0.5, 0.8333, 0.2327], ["C", 0.5, 0.3333, 0.2327], ["C", 0.6667, 0.6667, 0.2327], ["C", 0.8333, 0.0, 0.2327], ["C", 0.6667, 0.1667, 0.2327], ["C", 0.8333, 0.5, 0.2327], ["C", 0.0, 0.8333, 0.2327], ["C", 0.0, 0.3333, 0.2327], ["H", 0.1667, 0.6667, 0.256], ["H", 0.3333, 0.0, 0.256], ["H", 0.1667, 0.1667, 0.256], ["H", 0.3333, 0.5, 0.256], ["H", 0.5, 0.8333, 0.256], ["H", 0.5, 0.3333, 0.256], ["H", 0.6667, 0.6667, 0.256], ["H", 0.8333, 0.0, 0.256], ["H", 0.6667, 0.1667, 0.256], ["H", 0.8333, 0.5, 0.256], ["H", 0.0, 0.8333, 0.256], ["H", 0.0, 0.3333, 0.256], ["Ta", 0.9792, 0.7268, 0.7119], ["O", 0.0058, 0.9882, 0.6325], ["O", 0.8531, 0.0028, 0.9164], ["O", 0.1853, 0.8645, 0.6324], ["O", 0.5791, 0.1016, 0.8609], ["Nb", 0.7731, 0.4926, 0.6672], ["O", 0.9779, 0.6081, 0.8058], ["O", 0.1767, 0.8471, 0.9646], ["O", 0.3873, 0.9975, 0.9106], ["O", 0.6851, 0.9308, 0.8454], ["O", 0.776, 0.5367, 0.8617], ["O", 0.2238, 0.608, 0.7936], ["O", 0.2035, 0.8562, 0.7923], ["O", 0.4663, 0.3034, 0.9133], ["Ta", 0.1987, 0.3225, 0.7072], ["O", 0.3179, 0.471, 0.9089], ["O", 0.7947, 0.6714, 0.6902], ["O", 0.7091, 0.1312, 0.742], ["O", 0.4706, 0.3826, 0.8037], ["O", 0.6037, 0.0132, 0.6893], ["O", 0.0929, 0.9148, 0.7322], ["Ta", 0.8226, 0.837, 0.6612], ["O", 0.6927, 0.3637, 0.6325], ["O", 0.3358, 0.7027, 0.9639], ["O", 0.4226, 0.9697, 0.7428], ["O", 0.1632, 0.3217, 0.9641], ["Nb", 0.1944, 0.0259, 0.6599], ["Ta", 0.9339, 0.7012, 0.8823], ["Ta", 0.9858, 0.3351, 0.6522], ["O", 0.2351, 0.4333, 0.7421], ["Ta", 0.1636, 0.6976, 0.8237], ["O", 0.4897, 0.5139, 0.6324], ["O", 0.6937, 0.243, 0.9117], ["O", 0.2014, 0.1668, 0.6867], ["O", 0.5239, 0.1188, 0.8026], ["Nb", 0.6705, 0.7757, 0.8669], ["O", 0.5771, 0.6075, 0.8441], ["Nb", 0.5118, 0.2636, 0.7814], ["O", 0.0921, 0.7532, 0.8582], ["Nb", 0.8151, 0.8227, 0.9372], ["O", 0.0044, 0.1964, 0.7224], ["O", 0.5003, 0.9892, 0.6312], ["Nb", 0.2468, 0.9427, 0.7562], ["O", 0.4973, 0.2857, 0.8597], ["Nb", 0.8587, 0.3934, 0.9353], ["O", 0.3297, 0.1864, 0.9642], ["Ta", 0.3411, 0.3329, 0.9366], ["Ta", 0.5212, 0.1766, 0.8937], ["O", 0.8579, 0.0016, 0.6802], ["O", 0.8323, 0.6907, 0.9642], ["O", 0.6169, 0.7349, 0.6744], ["O", 0.143, 0.328, 0.6305], ["Nb", 0.8094, 0.1068, 0.711], ["Ta", 0.2148, 0.5925, 0.7537], ["O", 0.8729, 0.6448, 0.7476], ["Ta", 0.292, 0.6054, 0.8881], ["O", 0.635, 0.3805, 0.6891], ["O", 0.715, 0.405, 0.8082], ["Nb", 0.3217, 0.852, 0.942], ["Ta", 0.6112, 0.4456, 0.8379], ["O", 0.6868, 0.7141, 0.907], ["O", 0.8601, 0.8117, 0.8616], ["O", 0.4141, 0.7251, 0.7481], ["O", 0.3694, 0.8427, 0.8327], ["O", 0.7133, 0.8525, 0.6287], ["O", 0.4844, 0.9907, 0.9644], ["O", 0.8499, 0.176, 0.6293], ["O", 0.7019, 0.354, 0.9635], ["O", 0.9783, 0.3249, 0.9173], ["O", 0.9761, 0.8246, 0.9143], ["O", 0.6802, 0.8345, 0.9643], ["O", 0.1908, 0.5703, 0.8523], ["O", 0.997, 0.5022, 0.9652], ["O", 0.9603, 0.5691, 0.6887], ["O", 0.9844, 0.4546, 0.7586], ["O", 0.9827, 0.007, 0.964], ["O", 0.1547, 0.7171, 0.7343], ["O", 0.7133, 0.9071, 0.7297], ["Ta", 0.5534, 0.9883, 0.8279], ["O", 0.8533, 0.1877, 0.9643], ["O", 0.3291, 0.1485, 0.7626], ["Ta", 0.5758, 0.9227, 0.7519], ["O", 0.3916, 0.4601, 0.6923], ["O", 0.6628, 0.3649, 0.7553], ["O", 0.3512, 0.664, 0.6311], ["Nb", 0.4407, 0.9167, 0.6696], ["Ta", 0.8537, 0.4996, 0.7735], ["O", 0.3672, 0.7275, 0.6829], ["O", 0.2272, 0.7013, 0.912], ["O", 0.1369, 0.4145, 0.6818], ["Ta", 0.435, 0.6024, 0.664], ["O", 0.9012, 0.5436, 0.9101], ["O", 0.6133, 0.9329, 0.7913], ["O", 0.8233, 0.6658, 0.6335], ["O", 0.1604, 0.1923, 0.9179], ["O", 0.3229, 0.9918, 0.6826], ["Ta", 0.9918, 0.171, 0.9355], ["O", 0.3175, 0.1597, 0.6309], ["O", 0.0206, 0.8671, 0.6782], ["O", 0.9904, 0.4897, 0.6313], ["O", 0.477, 0.7479, 0.8817], ["O", 0.4736, 0.4846, 0.9633], ["O", 0.8517, 0.2664, 0.683]]}, "structure_after_r2scan": {"lattice_angstrom": [[9.228, 5.328, 0.0], [-9.228, 5.328, 0.0], [0.0, 0.0, 45.989]], "sites_fractional": [["Si", 0.9989, 0.4991, 0.5947], ["Si", 0.1684, 0.8336, 0.5966], ["Si", 0.9997, 0.995, 0.5969], ["Si", 0.1634, 0.3326, 0.5958], ["Si", 0.3394, 0.6682, 0.5964], ["Si", 0.3312, 0.1632, 0.5961], ["Si", 0.4961, 0.4982, 0.5964], ["Si", 0.6728, 0.8333, 0.5949], ["Si", 0.5, 0.997, 0.5953], ["Si", 0.6688, 0.3334, 0.5967], ["Si", 0.8291, 0.6616, 0.5968], ["Si", 0.8349, 0.164, 0.5939], ["C", 0.1692, 0.6664, 0.5836], ["C", 0.334, 0.9992, 0.582], ["C", 0.1649, 0.1651, 0.5832], ["C", 0.3312, 0.4984, 0.5824], ["C", 0.504, 0.833, 0.5821], ["C", 0.4996, 0.3317, 0.5838], ["C", 0.6647, 0.6625, 0.5822], ["C", 0.8372, 0.9995, 0.5815], ["C", 0.6669, 0.1658, 0.5828], ["C", 0.8332, 0.4996, 0.5822], ["C", 0.9982, 0.8287, 0.5831], ["C", 0.9994, 0.3336, 0.5811], ["Si", 0.1672, 0.6667, 0.5416], ["Si", 0.3332, 0.9999, 0.5412], ["Si", 0.1659, 0.1661, 0.5416], ["Si", 0.3328, 0.4998, 0.5413], ["Si", 0.5008, 0.833, 0.5412], ["Si", 0.4999, 0.3329, 0.5418], ["Si", 0.6662, 0.6656, 0.5413], ["Si", 0.8345, 0.9998, 0.5409], ["Si", 0.6664, 0.1666, 0.5413], ["Si", 0.8332, 0.5002, 0.5412], ["Si", 0.9993, 0.8322, 0.5417], ["Si", 0.0001, 0.3336, 0.5406], ["C", 0.1667, 0.5, 0.5276], ["C", 0.3333, 0.8333, 0.5276], ["C", 0.1667, 1.0, 0.5276], ["C", 0.3333, 0.3333, 0.5276], ["C", 0.5, 0.6667, 0.5276], ["C", 0.5, 0.1667, 0.5276], ["C", 0.6667, 0.5, 0.5276], ["C", 0.8333, 0.8333, 0.5276], ["C", 0.6667, 1.0, 0.5276], ["C", 0.8333, 0.3333, 0.5276], ["C", 0.0, 0.6667, 0.5276], ["C", 0.0, 0.1667, 0.5276], ["Si", 0.1667, 0.5, 0.4864], ["Si", 0.3333, 0.8333, 0.4864], ["Si", 0.1667, 1.0, 0.4864], ["Si", 0.3333, 0.3333, 0.4864], ["Si", 0.5, 0.6667, 0.4864], ["Si", 0.5, 0.1667, 0.4864], ["Si", 0.6667, 0.5, 0.4864], ["Si", 0.8333, 0.8333, 0.4864], ["Si", 0.6667, 1.0, 0.4864], ["Si", 0.8333, 0.3333, 0.4864], ["Si", 0.0, 0.6667, 0.4864], ["Si", 0.0, 0.1667, 0.4864], ["C", 0.1667, 0.6667, 0.4727], ["C", 0.3333, 0.0, 0.4727], ["C", 0.1667, 0.1667, 0.4727], ["C", 0.3333, 0.5, 0.4727], ["C", 0.5, 0.8333, 0.4727], ["C", 0.5, 0.3333, 0.4727], ["C", 0.6667, 0.6667, 0.4727], ["C", 0.8333, 0.0, 0.4727], ["C", 0.6667, 0.1667, 0.4727], ["C", 0.8333, 0.5, 0.4727], ["C", 0.0, 0.8333, 0.4727], ["C", 0.0, 0.3333, 0.4727], ["Si", 0.1667, 0.6667, 0.4316], ["Si", 0.3333, 0.0, 0.4316], ["Si", 0.1667, 0.1667, 0.4316], ["Si", 0.3333, 0.5, 0.4316], ["Si", 0.5, 0.8333, 0.4316], ["Si", 0.5, 0.3333, 0.4316], ["Si", 0.6667, 0.6667, 0.4316], ["Si", 0.8333, 0.0, 0.4316], ["Si", 0.6667, 0.1667, 0.4316], ["Si", 0.8333, 0.5, 0.4316], ["Si", 0.0, 0.8333, 0.4316], ["Si", 0.0, 0.3333, 0.4316], ["C", 1.0, 0.5, 0.4181], ["C", 0.1667, 0.8333, 0.4181], ["C", 0.0, 0.0, 0.4181], ["C", 0.1667, 0.3333, 0.4181], ["C", 0.3333, 0.6667, 0.4181], ["C", 0.3333, 0.1667, 0.4181], ["C", 0.5, 0.5, 0.4181], ["C", 0.6667, 0.8333, 0.4181], ["C", 0.5, 1.0, 0.4181], ["C", 0.6667, 0.3333, 0.4181], ["C", 0.8333, 0.6667, 0.4181], ["C", 0.8333, 0.1667, 0.4181], ["Si", 1.0, 0.5, 0.3769], ["Si", 0.1667, 0.8333, 0.3769], ["Si", 0.0, 0.0, 0.3769], ["Si", 0.1667, 0.3333, 0.3769], ["Si", 0.3333, 0.6667, 0.3769], ["Si", 0.3333, 0.1667, 0.3769], ["Si", 0.5, 0.5, 0.3769], ["Si", 0.6667, 0.8333, 0.3769], ["Si", 0.5, 1.0, 0.3769], ["Si", 0.6667, 0.3333, 0.3769], ["Si", 0.8333, 0.6667, 0.3769], ["Si", 0.8333, 0.1667, 0.3769], ["C", 0.1667, 0.6667, 0.3632], ["C", 0.3333, 0.0, 0.3632], ["C", 0.1667, 0.1667, 0.3632], ["C", 0.3333, 0.5, 0.3632], ["C", 0.5, 0.8333, 0.3632], ["C", 0.5, 0.3333, 0.3632], ["C", 0.6667, 0.6667, 0.3632], ["C", 0.8333, 0.0, 0.3632], ["C", 0.6667, 0.1667, 0.3632], ["C", 0.8333, 0.5, 0.3632], ["C", 0.0, 0.8333, 0.3632], ["C", 0.0, 0.3333, 0.3632], ["H", 0.1667, 0.6667, 0.3399], ["H", 0.3333, 0.0, 0.3399], ["H", 0.1667, 0.1667, 0.3399], ["H", 0.3333, 0.5, 0.3399], ["H", 0.5, 0.8333, 0.3399], ["H", 0.5, 0.3333, 0.3399], ["H", 0.6667, 0.6667, 0.3399], ["H", 0.8333, 0.0, 0.3399], ["H", 0.6667, 0.1667, 0.3399], ["H", 0.8333, 0.5, 0.3399], ["H", 0.0, 0.8333, 0.3399], ["H", 0.0, 0.3333, 0.3399], ["Si", 0.9999, 0.5011, 0.0006], ["Si", 0.1652, 0.8351, 0.0015], ["Si", 0.9975, 0.0015, 0.0001], ["Si", 0.1648, 0.3321, 0.0001], ["Si", 0.3337, 0.6705, 0.9999], ["Si", 0.3322, 0.1684, 0.0001], ["Si", 0.4961, 0.4978, 0.9989], ["Si", 0.6667, 0.8331, 1.0], ["Si", 0.4991, 0.9998, 0.0003], ["Si", 0.6709, 0.3363, 0.9989], ["Si", 0.8313, 0.6684, 0.9998], ["Si", 0.8346, 0.1689, 0.9999], ["C", 0.1663, 0.6682, 0.0137], ["C", 0.333, 0.0018, 0.0137], ["C", 0.1651, 0.1664, 0.014], ["C", 0.3314, 0.5013, 0.0127], ["C", 0.5011, 0.8344, 0.0136], ["C", 0.5019, 0.3342, 0.0128], ["C", 0.6632, 0.6646, 0.0132], ["C", 0.8319, 0.0011, 0.0138], ["C", 0.6665, 0.1673, 0.0127], ["C", 0.834, 0.5032, 0.0135], ["C", 0.9987, 0.835, 0.0134], ["C", 0.0004, 0.3347, 0.0139], ["Si", 0.1665, 0.6666, 0.0548], ["Si", 0.3334, 0.0006, 0.0548], ["Si", 0.166, 0.1663, 0.0547], ["Si", 0.3329, 0.5003, 0.0543], ["Si", 0.5005, 0.8334, 0.0547], ["Si", 0.5008, 0.3337, 0.0542], ["Si", 0.6655, 0.6657, 0.0544], ["Si", 0.8329, 0.0003, 0.0547], ["Si", 0.6665, 0.1666, 0.0543], ["Si", 0.8331, 0.5006, 0.0546], ["Si", 0.9997, 0.8337, 0.0547], ["Si", 0.0002, 0.3334, 0.0548], ["C", 0.1667, 0.5, 0.0683], ["C", 0.3333, 0.8333, 0.0683], ["C", 0.1667, 1.0, 0.0683], ["C", 0.3333, 0.3333, 0.0683], ["C", 0.5, 0.6667, 0.0683], ["C", 0.5, 0.1667, 0.0683], ["C", 0.6667, 0.5, 0.0683], ["C", 0.8333, 0.8333, 0.0683], ["C", 0.6667, 1.0, 0.0683], ["C", 0.8333, 0.3333, 0.0683], ["C", 0.0, 0.6667, 0.0683], ["C", 0.0, 0.1667, 0.0683], ["Si", 0.1667, 0.5, 0.1095], ["Si", 0.3333, 0.8333, 0.1095], ["Si", 0.1667, 1.0, 0.1095], ["Si", 0.3333, 0.3333, 0.1095], ["Si", 0.5, 0.6667, 0.1095], ["Si", 0.5, 0.1667, 0.1095], ["Si", 0.6667, 0.5, 0.1095], ["Si", 0.8333, 0.8333, 0.1095], ["Si", 0.6667, 1.0, 0.1095], ["Si", 0.8333, 0.3333, 0.1095], ["Si", 0.0, 0.6667, 0.1095], ["Si", 0.0, 0.1667, 0.1095], ["C", 0.1667, 0.6667, 0.1232], ["C", 0.3333, 0.0, 0.1232], ["C", 0.1667, 0.1667, 0.1232], ["C", 0.3333, 0.5, 0.1232], ["C", 0.5, 0.8333, 0.1232], ["C", 0.5, 0.3333, 0.1232], ["C", 0.6667, 0.6667, 0.1232], ["C", 0.8333, 0.0, 0.1232], ["C", 0.6667, 0.1667, 0.1232], ["C", 0.8333, 0.5, 0.1232], ["C", 0.0, 0.8333, 0.1232], ["C", 0.0, 0.3333, 0.1232], ["Si", 0.1667, 0.6667, 0.1643], ["Si", 0.3333, 0.0, 0.1643], ["Si", 0.1667, 0.1667, 0.1643], ["Si", 0.3333, 0.5, 0.1643], ["Si", 0.5, 0.8333, 0.1643], ["Si", 0.5, 0.3333, 0.1643], ["Si", 0.6667, 0.6667, 0.1643], ["Si", 0.8333, 0.0, 0.1643], ["Si", 0.6667, 0.1667, 0.1643], ["Si", 0.8333, 0.5, 0.1643], ["Si", 0.0, 0.8333, 0.1643], ["Si", 0.0, 0.3333, 0.1643], ["C", 1.0, 0.5, 0.1778], ["C", 0.1667, 0.8333, 0.1778], ["C", 0.0, 0.0, 0.1778], ["C", 0.1667, 0.3333, 0.1778], ["C", 0.3333, 0.6667, 0.1778], ["C", 0.3333, 0.1667, 0.1778], ["C", 0.5, 0.5, 0.1778], ["C", 0.6667, 0.8333, 0.1778], ["C", 0.5, 1.0, 0.1778], ["C", 0.6667, 0.3333, 0.1778], ["C", 0.8333, 0.6667, 0.1778], ["C", 0.8333, 0.1667, 0.1778], ["Si", 1.0, 0.5, 0.219], ["Si", 0.1667, 0.8333, 0.219], ["Si", 0.0, 0.0, 0.219], ["Si", 0.1667, 0.3333, 0.219], ["Si", 0.3333, 0.6667, 0.219], ["Si", 0.3333, 0.1667, 0.219], ["Si", 0.5, 0.5, 0.219], ["Si", 0.6667, 0.8333, 0.219], ["Si", 0.5, 1.0, 0.219], ["Si", 0.6667, 0.3333, 0.219], ["Si", 0.8333, 0.6667, 0.219], ["Si", 0.8333, 0.1667, 0.219], ["C", 0.1667, 0.6667, 0.2327], ["C", 0.3333, 0.0, 0.2327], ["C", 0.1667, 0.1667, 0.2327], ["C", 0.3333, 0.5, 0.2327], ["C", 0.5, 0.8333, 0.2327], ["C", 0.5, 0.3333, 0.2327], ["C", 0.6667, 0.6667, 0.2327], ["C", 0.8333, 0.0, 0.2327], ["C", 0.6667, 0.1667, 0.2327], ["C", 0.8333, 0.5, 0.2327], ["C", 0.0, 0.8333, 0.2327], ["C", 0.0, 0.3333, 0.2327], ["H", 0.1667, 0.6667, 0.256], ["H", 0.3333, 0.0, 0.256], ["H", 0.1667, 0.1667, 0.256], ["H", 0.3333, 0.5, 0.256], ["H", 0.5, 0.8333, 0.256], ["H", 0.5, 0.3333, 0.256], ["H", 0.6667, 0.6667, 0.256], ["H", 0.8333, 0.0, 0.256], ["H", 0.6667, 0.1667, 0.256], ["H", 0.8333, 0.5, 0.256], ["H", 0.0, 0.8333, 0.256], ["H", 0.0, 0.3333, 0.256], ["Ta", 0.966, 0.698, 0.7112], ["O", 0.0019, 0.9761, 0.6331], ["O", 0.8519, 0.9963, 0.9169], ["O", 0.1795, 0.8472, 0.6319], ["O", 0.5609, 0.0729, 0.8612], ["Nb", 0.7555, 0.4691, 0.6667], ["O", 0.9617, 0.5784, 0.8061], ["O", 0.174, 0.8389, 0.9649], ["O", 0.3798, 0.9854, 0.9111], ["O", 0.6757, 0.9095, 0.8452], ["O", 0.7634, 0.5168, 0.8621], ["O", 0.2006, 0.5673, 0.7946], ["O", 0.1903, 0.8245, 0.7924], ["O", 0.4662, 0.2916, 0.9141], ["Ta", 0.1753, 0.2877, 0.7079], ["O", 0.3146, 0.4587, 0.9099], ["O", 0.7825, 0.6466, 0.6912], ["O", 0.6807, 0.0979, 0.7395], ["O", 0.4535, 0.3544, 0.8043], ["O", 0.58, 0.9696, 0.6858], ["O", 0.0793, 0.8843, 0.7316], ["Ta", 0.8095, 0.8117, 0.661], ["O", 0.6846, 0.3465, 0.6321], ["O", 0.334, 0.6944, 0.9644], ["O", 0.4024, 0.9328, 0.7419], ["O", 0.1617, 0.3152, 0.9643], ["Nb", 0.1834, 0.0023, 0.6591], ["Ta", 0.924, 0.6827, 0.8823], ["Ta", 0.9782, 0.3303, 0.6525], ["O", 0.2175, 0.3964, 0.7433], ["Ta", 0.1486, 0.6675, 0.8238], ["O", 0.4796, 0.4992, 0.6318], ["O", 0.6888, 0.225, 0.912], ["O", 0.1814, 0.133, 0.6879], ["O", 0.5088, 0.0938, 0.8033], ["Nb", 0.6574, 0.7535, 0.8666], ["O", 0.5646, 0.5852, 0.8439], ["Nb", 0.4943, 0.2361, 0.7819], ["O", 0.0805, 0.7326, 0.8577], ["Nb", 0.8108, 0.8155, 0.9373], ["O", 0.977, 0.1676, 0.7216], ["O", 0.4939, 0.9856, 0.6306], ["Nb", 0.2306, 0.909, 0.756], ["O", 0.487, 0.2648, 0.8602], ["Nb", 0.854, 0.3789, 0.9361], ["O", 0.3277, 0.1785, 0.9648], ["Ta", 0.342, 0.3236, 0.9371], ["Ta", 0.5165, 0.1606, 0.894], ["O", 0.8436, 0.9732, 0.6809], ["O", 0.8296, 0.6857, 0.9644], ["O", 0.6038, 0.7014, 0.6746], ["O", 0.1465, 0.339, 0.6316], ["Nb", 0.783, 0.0792, 0.7084], ["Ta", 0.196, 0.5562, 0.7544], ["O", 0.8607, 0.6164, 0.7475], ["Ta", 0.2795, 0.5862, 0.889], ["O", 0.6161, 0.3578, 0.6884], ["O", 0.7003, 0.3795, 0.8086], ["Nb", 0.3183, 0.8412, 0.9427], ["Ta", 0.5995, 0.4235, 0.8381], ["O", 0.6792, 0.7051, 0.9076], ["O", 0.8465, 0.7894, 0.8614], ["O", 0.3956, 0.6908, 0.7509], ["O", 0.3574, 0.812, 0.8319], ["O", 0.7049, 0.84, 0.6295], ["O", 0.4802, 0.9833, 0.9646], ["O", 0.8529, 0.1695, 0.6294], ["O", 0.6992, 0.3465, 0.9637], ["O", 0.9804, 0.3181, 0.9173], ["O", 0.9673, 0.8096, 0.9135], ["O", 0.678, 0.8294, 0.9644], ["O", 0.1739, 0.5455, 0.8534], ["O", 0.9943, 0.4951, 0.9651], ["O", 0.9423, 0.5365, 0.6882], ["O", 0.9656, 0.4195, 0.7595], ["O", 0.9811, 0.0005, 0.9643], ["O", 0.1377, 0.6821, 0.7349], ["O", 0.6935, 0.8763, 0.7293], ["Ta", 0.54, 0.9623, 0.8279], ["O", 0.8517, 0.1836, 0.9642], ["O", 0.3127, 0.1142, 0.7634], ["Ta", 0.5581, 0.8896, 0.7517], ["O", 0.3667, 0.426, 0.6916], ["O", 0.6453, 0.3366, 0.7559], ["O", 0.3614, 0.6796, 0.6322], ["Nb", 0.4164, 0.8745, 0.6654], ["Ta", 0.8383, 0.471, 0.7734], ["O", 0.3466, 0.6898, 0.6841], ["O", 0.2214, 0.6884, 0.9126], ["O", 0.1126, 0.3868, 0.6846], ["Ta", 0.4193, 0.5747, 0.6645], ["O", 0.8897, 0.5269, 0.9106], ["O", 0.6044, 0.9133, 0.7909], ["O", 0.8136, 0.6515, 0.6332], ["O", 0.1596, 0.1804, 0.9186], ["O", 0.3062, 0.9544, 0.6812], ["Ta", 0.9931, 0.1642, 0.9358], ["O", 0.3095, 0.1451, 0.6318], ["O", 0.0077, 0.8371, 0.6772], ["O", 0.9865, 0.4861, 0.6314], ["O", 0.4643, 0.7269, 0.8813], ["O", 0.4729, 0.4776, 0.9635], ["O", 0.8313, 0.2423, 0.6818]]}, "definitions": "The barrier for holes is the channel's valence edge less the insulator's, and that for electrons is the insulator's conduction edge less the channel's. By our own rule, the glass's valence edge passes over one filled level for every 20 anions, which in oxides usually puts it 0.2 to 0.7 eV under the highest, and with nitrogen can put it further. Its conduction edge passes over up to as many empty levels that are spread over fewer than ten atoms.", "run_times": ["r²SCAN and HSE06 on the channel's crystal (8 atoms): 8 s on 16 vCPUs (Intel Xeon).", "melt, quench and vibrations of the glass with PET-MAD, 6 runs (98 atoms): 1,461 to 2,230 s each on 4 vCPUs (AMD EPYC).", "r²SCAN relaxation of the glass in the DFT code, 6 runs (98 atoms): 199 to 407 s each on 16 vCPUs (AMD EPYC).", "levels of the glass in the DFT code, once with HSE06 and twice with dielectric-dependent PBE0, 6 runs (98 atoms): 219 to 662 s each on 16 vCPUs (AMD EPYC, Intel Xeon).", "melt and quench of the insulator on the channel with PET-MAD, 10 runs (271 atoms): 981 to 1,884 s each on 16 vCPUs (AMD EPYC, Intel Xeon).", "r²SCAN relaxation of the stack in the DFT code, 10 runs (367 atoms): 191 to 363 s each on 16 vCPUs (AMD EPYC)."]}